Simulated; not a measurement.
{"formula": "Ba5Sn4", "space_group": "C2/m", "property": "Mössbauer parameters", "of": {"nucleus": "119Sn"}, "method": {"name": "r²SCAN", "program": "dft", "known_error": "In our tests its isomer shifts missed 27 measured ones by 0.12 mm/s on average, and its splittings were typically a quarter off, and too large for tin(II)."}, "notes": ["The parameters are for atoms at rest. Velocities are for the γ ray of 23.87 keV. The splitting has the sign of eQVzz, for the excited level's tabulated quadrupole moment Q of −132 mb (Stone, IAEA, INDC(NDS)-0833, 2021). A site's number counts its element's sites in the structure's order.", "The isomer shift is against CaSnO₃ or SnO₂, from the density at the nucleus by a straight line that is fitted to the measured shifts of 27 sites. How well it ranks similar crystals hasn't been tested.", "Spin–orbit coupling is left out, which can move the gradients at and beside Sn. In our tests it moved some heavy elements' by next to nothing, and Bi's in Bi₂Se₃ by over half."], "structure": {"cell": {"a": 12.44, "b": 5.437, "c": 11.889, "beta": 112.76}, "sites": [["Ba", "2a", 0, 0, 0], ["Ba", "4i", 0.0963, 0, 0.3964], ["Ba", "4i", 0.2439, 0, 0.8242], ["Sn", "4i", 0.3882, 0, 0.3881], ["Sn", "4i", 0.4473, 0, 0.1686]], "relaxed_in": "r²SCAN", "starting_structure": "a calculated one from the Alexandria database"}, "values": {"sites": {"Sn1": {"isomer_shift_mm_per_s": 2.02, "quadrupole_splitting_mm_per_s": 1.72, "Vzz_1e21_V_per_m2": -19.4, "asymmetry": 0.66, "Vzz_axis": "along b"}, "Sn2": {"isomer_shift_mm_per_s": 1.97, "quadrupole_splitting_mm_per_s": -1.42, "Vzz_1e21_V_per_m2": 15.8, "asymmetry": 0.73, "Vzz_axis": "towards a neighbouring Sn"}}, "mean_isomer_shift_mm_per_s": 2.0}, "ground_state": {"method": "r²SCAN", "program": "dft", "energy_above_hull_meV_per_atom": 27, "magnetic_order": "none"}, "notes_on_the_results": {"notes": ["By Löwdin's projections, Sn1's valence shell holds 1.40 s and 2.93 p electrons, of which the p orbital along the axis of Vzz holds 1.16 electrons, and the two across it 0.89 each on average; Sn2's valence shell holds 1.40 s and 3.11 p electrons, of which the p orbital along the axis of Vzz holds 0.85 electrons, and the two across it 1.13 each on average. These counts move charge from anions to cations, so they compare only between sites with like neighbours, and to about 0.03 electron. In our tests such counts followed large changes of a gradient, but not always those of about 10%. In a few test crystals an s electron was worth about +3.6 mm/s of shift, and a p electron −0.4."]}, "run_times": {"this_property": ["r²SCAN single point with electric field gradients, 2 runs (9 atoms): 16 s (576 k-points) and 35 s (1,152 k-points) on 16 vCPUs (AMD EPYC).", "r²SCAN single point (9 atoms, 240 k-points): 14 s on 16 vCPUs (AMD EPYC).", "Together these used 17 vCPU-minutes."]}}